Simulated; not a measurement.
{"what": "The passage of one Sc atom through graphene with a 21.8° tilt boundary of pentagons and heptagons.", "series": ["Metals through graphene with a 21.8° tilt boundary of pentagons and heptagons (the metal changes)", "Sc through openings in graphene (the opening changes)"], "method": "Plane-wave PAW DFT in our DFT code, with a smooth cutoff about 390 eV, Gaussian smearing of 0.05 eV, a dipole correction and a search for lower electronic states at each minimum and top. Structures, and every value that names no other method, are from r²SCAN+rVV10 on a shifted 2×2 k-mesh, at its own lattice constant. The values of HSE06+rVV10, rev-vdW-DF2, RPBE are single points at those structures, and not their own minima or saddles. HSE06's rVV10 has our DFT code's own fitted damping. RPBE has no dispersion. Each value under energies includes the change that r²SCAN+rVV10 gave on a shifted 4×4 k-mesh. The periodic cell is neutral, with one guest, and the sheet free-standing, with no substrate, metal film or field. Energies are static, with no zero-point or thermal terms, and with collinear spin and no spin–orbit coupling.", "search": "The learned potential PET-MAD-S 1.6 proposed the structures: it dropped the atom on up to ten spots of each face (or of one, where they're alike) and put it at 16 random places in the sheet, all within 2.3 Å of the defect's middle, and relaxed 14 ways through, of which 1 had its minima relaxed in DFT. The minima and tops given here were then relaxed in r²SCAN+rVV10, with every atom free and the cell fixed, the tops by a climbing elastic band. The atom was also dropped into the widest channel in r²SCAN+rVV10 itself. The path is the lowest over all those hops, which may be joined through copies by symmetry. Hops that looked far lower than the highest weren't climbed. No path was tried on which the atom stays behind in place of one of the sheet's, so a lower route may exist.", "lab_check": "The barriers are unchecked, as we found no measured one for a metal's passage through a known opening. Against related measurements, mostly on supported sheets or bulk crystals, r²SCAN+rVV10 missed two of our marks. Taking a top under the free atom's energy plus 0.3 eV as passable, it gave 4 of 5 reported outcomes (3 of them inferred with DFT's help), but not the only one that was blocked, Au at bilayer silica. For K on graphene it gave a binding 46% (0.46 eV) stronger, and a height just over 7% lower, than those on graphite, against marks of 25% and 7%. It met our marks on 6 bond lengths in graphene's holes (1.2% off on average; 4 are EXAFS fits of N-doped carbon powders) and on adatoms' sites and magnetism (5 of 6 right, but not Co's site).", "known_errors": "The search can miss a lower path or minimum. A second one, with other random starts and twice the effort, moved 5 of 58 random cases' barriers by over 0.1 eV: one down by 0.4 eV (53%), and four up by 8 to 14%. Another learned potential led DFT to a barrier over 0.1 eV lower in 2 of 27 (by 4 to 5%), and to such a deeper minimum in 1 of 28 (by 7% of its binding). Cells about twice as large moved 10 barriers by 0.05 eV on average (1.5% of their mean, but 45% of the smallest), and their binding energies by up to 7%, though the cases that depend most on the k-mesh weren't among them. In 4 cases VASP, on the same structures, differed by up to 0.02 eV in the barrier (at most 8%) and up to 0.13 eV in the binding energy (29% of that one).", "definitions": "A minimum counts if the guest has pulled none of the sheet's atoms from its place and lies within 3.1 Å of the defect's axis, or else only where no other was found. A landing is the lowest such one that an atom dropped from that side relaxed into, which can lie within the sheet, or at which the proposed paths stopped at over 0.5 Å from the middle on that side, if the way from there has the same top. A barrier is the path's top over that landing, so it leaves out the energy to get away again afterwards. The binding energy is the free atom's and the empty sheet's, less that of the deepest minimum that counts, which needn't lie on the path. A height is over the sheet's middle plane, as that lies about the atom. The solid metal is hcp Sc.", "empty_sheet": {"cell": "C96", "unstrained_lattice_constant_A": 2.455, "faces_are_alike": true, "widest_straight_channel_radius_to_the_nuclei_A": 1.54, "buckling_A": 0.11, "cell_moment_muB": {"r²SCAN+rVV10": 0.0, "HSE06+rVV10": 0.0, "rev-vdW-DF2": 0.0, "RPBE": 0.0}, "work_function_of_the_upper_face_eV": 4.41, "about": "The cell holds two opposed boundaries, 9.7 Å apart, and its sides were relaxed before the guest came."}, "free_atom_moment_muB": {"r²SCAN+rVV10": 1.0, "HSE06+rVV10": 1.0, "rev-vdW-DF2": 1.0, "RPBE": 1.0}, "energies": {"barrier_from_above_eV": {"r²SCAN+rVV10": 5.97, "HSE06+rVV10": 6.21, "rev-vdW-DF2": 5.67, "RPBE": 5.43}, "binding_energy_eV": {"r²SCAN+rVV10": 2.65, "HSE06+rVV10": 2.34, "rev-vdW-DF2": 2.59, "RPBE": 1.95}, "top_over_the_free_atom_eV": {"r²SCAN+rVV10": 3.32, "HSE06+rVV10": 3.87, "rev-vdW-DF2": 3.08, "RPBE": 3.48}, "deepest_minimum_over_the_solid_metal_eV": {"r²SCAN+rVV10": 1.55}, "top_over_the_solid_metal_eV": {"r²SCAN+rVV10": 7.52}, "deepest_minimum_over_an_adatom_on_the_perfect_sheet_eV": {"r²SCAN+rVV10": -1.09, "HSE06+rVV10": -1.14, "rev-vdW-DF2": -1.04, "RPBE": -1.09}, "top_over_an_adatom_on_the_perfect_sheet_eV": {"r²SCAN+rVV10": 4.88, "HSE06+rVV10": 5.07, "rev-vdW-DF2": 4.63, "RPBE": 4.34}}, "agreement": {"barrier_from_above": "The 4 functionals span 0.78 eV (13% of r²SCAN+rVV10's value), and agree on the sign.", "binding_energy": "The 4 functionals span 0.70 eV (26% of r²SCAN+rVV10's value), and agree on the sign.", "top_over_the_free_atom": "The 4 functionals span 0.79 eV (24% of r²SCAN+rVV10's value), and agree on the sign."}, "rates": {"about": "log₁₀ of the passages a second of an atom at the upper landing, by Arrhenius's law with an assumed, and not calculated, attempt frequency of 10¹³ per second. It leaves out getting away on the far side, and the atom's leaving by easier ways.", "at_100_C": {"r²SCAN+rVV10": -67.6, "HSE06+rVV10": -70.9, "rev-vdW-DF2": -63.6, "RPBE": -60.3, "spread_in_decades": 10.5}, "at_400_C": {"r²SCAN+rVV10": -31.7, "HSE06+rVV10": -33.5, "rev-vdW-DF2": -29.5, "RPBE": -27.7, "spread_in_decades": 5.8}}, "landing_from_above": {"height_A": 1.63, "nearest_neighbours_A": {"C": [2.3, 2.3, 2.33, 2.38, 2.38, 2.41, 2.41]}, "guest_hirshfeld_moment_muB": 0.69, "guest_bader_charge_e": 1.34, "largest_move_of_a_sheet_atom_A": 0.37, "cell_moment_muB": {"r²SCAN+rVV10": 1.0, "HSE06+rVV10": 1.0, "rev-vdW-DF2": 0.87, "RPBE": 0.92}, "about_the_moments": "On the finer k-mesh r²SCAN+rVV10 gives the cell 0.74 μB, so these moments, and the splitting of any levels, come partly from the coarser one.", "work_function_of_the_upper_face_eV": 3.83}, "top_of_the_path": {"height_A": 0.12, "nearest_neighbours_A": {"C": [1.91, 1.94, 2.11, 2.14, 2.17, 2.19, 2.27, 2.57]}, "guest_hirshfeld_moment_muB": 0.0, "guest_bader_charge_e": 1.69, "sheet_bonds_opened": ["C–C from 1.49 to 3.42 Å"], "largest_move_of_a_sheet_atom_A": 1.58, "cell_moment_muB": {"r²SCAN+rVV10": 0.0, "HSE06+rVV10": 0.0, "rev-vdW-DF2": 0.0, "RPBE": 0.0}, "work_function_of_the_upper_face_eV": 4.39, "energy_of_bending_the_sheet_alone_eV": 8.77}, "path": {"about": "From above to below, in r²SCAN+rVV10, without the finer mesh. Energies count from the landing from above, and the images' include the smearing's entropy.", "steps": [{"minimum_eV": 0.0, "height_A": 1.63, "nearest_neighbours_A": {"C": [2.3, 2.3, 2.33, 2.38, 2.38, 2.41, 2.41]}}, {"hop": "climbed", "top_eV": 5.94, "images_height_A": [1.63, 1.57, 1.59, 1.56, 0.12, -1.34, -1.57, -1.56, -1.63], "images_eV": [0.0, 0.05, 0.31, 2.6, 5.94, 2.66, 0.49, 0.07, 0.0], "images_cell_moment_muB": [1.0, 1.0, 0.9, 0.9, 0.0, 0.0, 0.9, 1.0, 1.0]}, {"minimum_eV": 0.0, "height_A": -1.63, "nearest_neighbours_A": {"C": [2.3, 2.3, 2.33, 2.38, 2.38, 2.41, 2.41]}}], "crosses_this_far_from_the_axis_A": 0.6}, "structures": {"about": "Cartesian positions in Å, from r²SCAN+rVV10, of the guest and of 24 of the sheet's atoms about its way.", "cell": [[13.051, 0.0, 0.0], [0.0, 19.346, 0.0], [0.0, 0.0, 14.0]], "empty": ["C -2.78 1.10 0.05", "C -1.43 0.72 0.05", "C 0.95 1.38 0.04", "C -0.44 1.71 0.04", "C 1.84 2.52 0.03", "C 1.38 3.87 0.01", "C -0.92 3.08 0.02", "C 3.74 -1.10 0.05", "C 3.26 2.38 0.04", "C 3.26 -2.38 0.04", "C -2.31 -3.41 0.02", "C 2.89 0.00 0.06", "C 1.50 0.00 0.05", "C 3.74 1.10 0.05", "C 1.84 -2.52 0.03", "C -0.44 -1.71 0.04", "C 0.95 -1.38 0.04", "C -0.92 -3.08 0.02", "C 0.00 -4.16 0.01", "C 1.38 -3.87 0.01", "C -1.43 -0.72 0.05", "C -3.64 0.00 0.06", "C -2.78 -1.10 0.05", "C -3.27 -2.38 0.04"], "landing_from_above": ["Sc -0.10 0.00 1.41", "C -2.81 1.11 -0.24", "C -1.44 0.72 -0.31", "C 0.95 1.39 -0.21", "C -0.45 1.73 -0.23", "C 1.86 2.54 -0.12", "C 1.39 3.87 -0.05", "C -0.92 3.10 -0.12", "C 3.75 -1.11 -0.18", "C 3.26 2.39 -0.12", "C 3.26 -2.39 -0.13", "C -2.32 -3.42 -0.10", "C 2.91 0.00 -0.22", "C 1.52 0.00 -0.27", "C 3.75 1.11 -0.18", "C 1.86 -2.54 -0.13", "C -0.45 -1.73 -0.24", "C 0.95 -1.39 -0.21", "C -0.92 -3.10 -0.12", "C 0.00 -4.17 -0.05", "C 1.39 -3.87 -0.06", "C -1.44 -0.72 -0.32", "C -3.65 0.00 -0.23", "C -2.81 -1.11 -0.24", "C -3.28 -2.38 -0.15"], "top_of_the_path": ["Sc 0.50 -0.31 0.25", "C -2.75 1.08 0.13", "C -1.38 0.71 0.11", "C 1.07 1.60 1.14", "C -0.39 1.74 0.62", "C 1.93 2.68 0.88", "C 1.43 3.96 0.62", "C -0.89 3.10 0.55", "C 3.64 -1.11 0.42", "C 3.33 2.44 0.79", "C 3.18 -2.34 -0.13", "C -2.39 -3.45 -0.66", "C 2.93 0.05 0.97", "C 1.71 0.34 1.57", "C 3.80 1.14 0.75", "C 1.83 -2.62 -0.62", "C -0.49 -1.86 -0.91", "C 0.92 -1.67 -1.08", "C -1.00 -3.18 -0.79", "C -0.04 -4.23 -0.70", "C 1.36 -3.96 -0.58", "C -1.44 -0.77 -0.45", "C -3.61 0.00 -0.13", "C -2.80 -1.09 -0.44", "C -3.32 -2.37 -0.56"]}, "run_times": ["relaxation with r²SCAN+rVV10 in our DFT code (2 atoms): 4 s on 8 vCPUs (AMD EPYC).", "starting structures, relaxed by the learned potential PET-MAD-S 1.6 (96 atoms): 95 s on 4 vCPUs (AMD EPYC).", "relaxation with r²SCAN+rVV10 in our DFT code (96 atoms): 37 s on 16 vCPUs (AMD EPYC).", "r²SCAN+rVV10 relaxations in our DFT code, with searches for lower electronic states, 7 runs (96 to 97 atoms): 43 to 377 s each on 16 vCPUs (AMD EPYC).", "a search for resting places and paths, by the learned potential PET-MAD-S 1.6 (97 atoms): 1,034 s on 8 vCPUs (AMD EPYC).", "r²SCAN+rVV10 climbing elastic band in our DFT code, with a search for lower electronic states at its top (97 atoms): 1,747 s on 16 vCPUs (AMD EPYC).", "single points in our DFT code, with searches for lower electronic states, by r²SCAN+rVV10, rev-vdW-DF2, RPBE, 4 runs (1 to 97 atoms): 55 to 746 s each on 16 vCPUs (AMD EPYC).", "HSE06+rVV10 single point in our DFT code, started from r²SCAN+rVV10's, with searches for lower electronic states, 4 runs (1 to 97 atoms): 20 to 29 s each on one H200.", "single points in our DFT code, with searches for lower electronic states, by r²SCAN+rVV10 (96 atoms): 124 s on 16 vCPUs (AMD EPYC).", "r²SCAN+rVV10 relaxation of the solid metal in our DFT code (2 atoms): 44 s on 8 vCPUs (AMD EPYC)."]}